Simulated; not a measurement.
{"formula": "Li2MoO3(TeO3)", "space_group": "P2_1/c", "property": "lattice thermal conductivity", "of": {"temperature_K": 300}, "method": {"name": "the phonons' Boltzmann equation with three-phonon, four-phonon and isotope scattering, and wave-like tunnelling between branches, on forces from r²SCAN", "program": "The DFT code, phono3py 4.13 and FourPhonon 1.3, with our own scripts for the force constants", "known_error": "In our test of r²SCAN near 300 K on 7 crystals with such strongly damped phonons, it was typically a factor of 1.4 from the measured value, and mostly too low."}, "notes": ["The conductivity is a mean over directions, for the perfect lattice as it is at 0 K, whether or not that survives to this temperature.", "The force constants were fitted to the forces in 70 randomly displaced supercells, with Born charges found by perturbation theory with r²SCAN.", "The strongest bonds set the cubic forces' share, which says little of a loosely held atom.", "The carriers' medians are weighted by the heat that each mode carries, and that of the free path needn't be the product of the other two. These medians follow whichever modes still carry the heat, so more scattering can raise them.", "Branches are counted from the lowest at each wavevector.", "The phonons' mesh has 105 wavevectors, and a listed mode's share of the heat is that of all its equivalent wavevectors together. The modes nearest Γ also stand for the longer waves that the mesh misses, so their shares, and those of the lowest frequencies, depend on the mesh.", "Tunnelling between branches is in the conductivity, and is left out of the shares of the heat and of the medians.", "Wavevectors q are in the reciprocal axes of the conventional cell.", "The values leave out spin–orbit coupling.", "The remaining notes are on the crystal's structure and ground state.", "In a wide-gap oxide of Ti, V, Nb, Ta, Mo or W, the gap in r²SCAN is typically 0 to 15% below the measured edge of absorption, by our tests."], "caution": "Some of these results are doubtful; see the notes after them.", "values": {"conductivity_W_per_m_K": 2.2, "conductivity_by_axis_W_per_m_K": {"a": 2.8, "b": 1.9, "c": 2.2}, "principal_conductivities_W_per_m_K": [1.9, 2.0, 2.8], "isotopically_pure_conductivity_W_per_m_K": 2.2, "conductivity_in_100_nm_grains_W_per_m_K": 1.8, "conductivity_by_axis_within_one_100_nm_grain_W_per_m_K": {"a": 2.3, "b": 1.5, "c": 1.8}, "frequency_below_which_heat_is_carried_in_100_nm_grains_cm-1": {"50%": 52, "90%": 170}, "percent_of_heat_by_the_lowest_three_branches_in_100_nm_grains": 60, "lattice_thermal_diffusivity_mm2_per_s": 0.87, "isochoric_heat_capacity_MJ_per_m3_K": 2.54, "heat_carriers": {"median_free_path_nm": 20, "median_speed_km_per_s": 2.5, "median_lifetime_ps": 6.9, "percent_of_heat_capacity_that_carries_half_the_heat": 0.57}, "frequency_below_which_heat_is_carried_cm-1": {"50%": 48, "90%": 132}, "percent_of_heat_by_frequency_cm-1": {"0 to 50": 57, "50 to 100": 29, "100 to 150": 5, "150 to 200": 3, "200 to 250": 1, "250 to 300": 1, "over 300": 4}, "percent_of_heat_by_branch": {"1": 24, "2": 25, "3": 17, "4": 4, "5": 8, "6": 3, "7 to 120": 18}, "modes_that_carry_the_most_heat": [{"branch": 2, "at": "q = (0, 1/3, 0)", "equivalent_wavevectors": 2, "frequency_cm-1": 25, "speed_km_per_s": 2.8, "lifetime_ps": 34, "percent_of_heat": 4.7}, {"branch": 2, "at": "q = (1/7, 1/3, −1/5)", "equivalent_wavevectors": 4, "frequency_cm-1": 36, "speed_km_per_s": 2.8, "lifetime_ps": 15, "percent_of_heat": 3.4}, {"branch": 3, "at": "q = (1/7, 0, −1/5)", "equivalent_wavevectors": 2, "frequency_cm-1": 49, "speed_km_per_s": 4.6, "lifetime_ps": 9.2, "percent_of_heat": 3.4}, {"branch": 2, "at": "q = (0, 0, 1/5)", "equivalent_wavevectors": 2, "frequency_cm-1": 27, "speed_km_per_s": 2.8, "lifetime_ps": 24, "percent_of_heat": 3.2}, {"branch": 3, "at": "q = (0, 1/3, 0)", "equivalent_wavevectors": 2, "frequency_cm-1": 32, "speed_km_per_s": 3.4, "lifetime_ps": 16, "percent_of_heat": 3.1}, {"branch": 1, "at": "q = (0, 1/3, 0)", "equivalent_wavevectors": 2, "frequency_cm-1": 23, "speed_km_per_s": 2.6, "lifetime_ps": 26, "percent_of_heat": 3.0}, {"branch": 1, "at": "q = (1/7, 1/3, −1/5)", "equivalent_wavevectors": 4, "frequency_cm-1": 30, "speed_km_per_s": 2.6, "lifetime_ps": 14, "percent_of_heat": 2.8}, {"branch": 3, "at": "q = (0, 0, 1/5)", "equivalent_wavevectors": 2, "frequency_cm-1": 40, "speed_km_per_s": 4.0, "lifetime_ps": 9.8, "percent_of_heat": 2.7}], "heat_capacity_weighted_anharmonic_linewidth_percent_of_frequency": 4.3, "cubic_forces_at_classical_thermal_displacements_percent_of_harmonic": 15, "four_phonon_percent_of_heat_carrying_phonons_scattering": 9, "tunnelling_percent_of_conductivity": 22}, "structure": {"cell": {"a": 5.378, "b": 13.071, "c": 8.437, "beta": 124.49}, "sites": [["Li", "4e", 0.0335, 0.0685, 0.2348], ["Li", "4e", 0.2606, 0.1458, 0.0169], ["Mo", "4e", 0.4736, 0.0892, 0.7545], ["Te", "4e", 0.1845, 0.7081, 0.9351], ["O", "4e", 0.1661, 0.055, 0.7675], ["O", "4e", 0.1943, 0.691, 0.71], ["O", "4e", 0.2179, 0.2495, 0.6908], ["O", "4e", 0.3025, 0.0209, 0.1627], ["O", "4e", 0.3107, 0.091, 0.5078], ["O", "4e", 0.3329, 0.6553, 0.4652]], "relaxed_in": "r²SCAN", "starting_structure": "a measured one from the Crystallography Open Database"}, "ground_state": {"method": "r²SCAN", "program": "dft", "energy_above_hull_meV_per_atom": 10, "magnetic_order": "none"}, "notes_on_the_results": {"notes": ["The direction of the lowest principal value lies along b.", "The conductivity would be 8% higher without four-phonon scattering, and unchanged in the relaxation-time approximation.", "Our own correction for the longest sound waves, which phono3py's mesh samples poorly, gives 17% of the conductivity.", "The grains' walls are taken to scatter every phonon. The conductivity in grains includes 0.49 W/(m K) of tunnelling, which was calculated again with the walls' scattering added to the modes' widths. The values by axis within one grain include tunnelling.", "Tunnelling isn't calculated again for the mean values without four-phonon scattering and with one isotope of each element, but is held at 0.49 W/(m K).", "By the fitted force constants, the lowest optical mode at Γ is 56 cm⁻¹, moving the atoms mostly along a, with 48% of its kinetic energy on Te, 27% on O and 24% on Mo; and the lowest mode of the waves that double the cell, at q = (0, 1/2, 0), is 34 cm⁻¹, moving the atoms mostly along a, with 39% of its kinetic energy on Te, 29% on O and 28% on Mo. Under 40 cm⁻¹ the fit can be off by tens of cm⁻¹, and can hide a weak instability. A mode can be low because its atoms are heavy, so these shares needn't show which atom is held most loosely.", "At 300 K its phonons are strongly damped. Heat then also shifts their frequencies, which is left out, and can change the value by a third or more.", "A separate calculation of its harmonic spectrum, by frozen waves, found no imaginary mode at its own wavevectors."]}, "run_times": {"this_property": ["Drawing of randomly displaced supercells: 5 s on 4 vCPUs (AMD EPYC).", "r²SCAN single point, 74 runs: from 5 s (120 atoms, 2 k-points) to 68 s (200 atoms, 3 k-points) on 16 vCPUs, summing to 25 min.", "r²SCAN DFPT permittivity and Born charges with their ground state (40 atoms, 20 k-points, further k-points of its own for the field's response): 23 s on 16 vCPUs (AMD EPYC).", "phono3py and FourPhonon, phonon Boltzmann transport with three-phonon scattering and randomly sampled four-phonon processes, after a fit of force constants to given forces (40 atoms, 105 three-phonon q-points): 16 min on 16 vCPUs (AMD EPYC).", "Together these used 11 vCPU-hours."]}}